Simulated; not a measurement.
{"formula": "LaScZn3", "space_group": "Cmcm", "property": "plasma frequency and Fermi velocity", "method": {"name": "r²SCAN", "program": "The DFT code and BoltzTraP2 26.3.1", "known_error": "In our tests on 28 metals, its plasma frequencies missed the measured ones by 13% in the median and were mostly too high, most of all in the magnets Fe and FeSn, at 1.7 and 2.6 times the measured."}, "notes": ["BoltzTraP2 interpolated the bands from 1169 irreducible k-points. The sums over the Fermi surface are at 300 K, without spin–orbit coupling. The plasma frequency is Drude's, unscreened. All electrons are taken to have one mean free path λ, which isn't calculated. Correlations that make electrons heavier are left out.", "These are the figures of the magnetic order that is given, and can change much with that order."], "caution": "The crystal's structure or ground state is in some doubt; see the notes after the results.", "structure": {"cell": {"a": 3.512, "b": 26.777, "c": 4.489}, "sites": [["La", "4c", 0, 0.0774, 0.25], ["Sc", "4c", 0, 0.788, 0.25], ["Zn", "4c", 0, 0.3716, 0.25], ["Zn", "4c", 0, 0.4759, 0.25], ["Zn", "4c", 0, 0.6818, 0.25]], "relaxed_in": "r²SCAN", "starting_structure": "a calculated one from the Alexandria database"}, "values": {"plasma_frequency_eV": 3.3, "rms_fermi_velocity_1e5_m_per_s": 3.43, "resistivity_times_mean_free_path_1e-16_ohm_m2": 17.3, "lowest_plasma_frequency_eV": 2.49, "highest_plasma_frequency_eV": 4.47, "resistivity_times_mean_free_path_along_best_axis_1e-16_ohm_m2": 10.1, "resistivity_times_mean_free_path_along_worst_axis_1e-16_ohm_m2": 28.4, "spin_polarisation_of_current_percent": 1}, "ground_state": {"method": "r²SCAN", "program": "dft", "energy_above_hull_meV_per_atom": 63, "magnetic_order": "ferromagnetic", "kind_of_order_is_decided_in_this_method": false}, "notes_on_the_results": {"notes": ["The plasma frequency is 4.47 eV along a, 2.53 along b and 2.49 along c, with a root mean square of 3.30.", "The resistivity times λ is 10.1 × 10⁻¹⁶ Ω m² along a, 25.4 along c and 28.4 along b, with a harmonic mean of 17.3.", "The mean plasma frequency is 2.34 eV for the majority spin and 2.32 eV for the minority spin, which add in squares. In these sums the two spins have 0.45 and 0.29 states per eV and atom, with root-mean-square velocities of 3.12 and 3.87 × 10⁵ m/s. With one relaxation time, the current's spin polarisation is 1%, in favour of the majority spin.", "The remaining notes are on the crystal's structure and ground state.", "The magnetic order is undecided, since a rougher run with opposed spins, which are slight within the atomic spheres, ended near or below parallel spins and wasn't followed up. DFT often gives a metal weak moments that the real one lacks, so this one's may not be real."]}, "run_times": {"this_property": ["r²SCAN single point with band energies, 8 runs (10 atoms, 495 k-points, spin-polarised): from 25 s (bands at 179 k-points) to 49 s (bands at 320 k-points) on 16 vCPUs (AMD EPYC), summing to 5.4 min.", "BoltzTraP2, band interpolation and Boltzmann transport, 4 runs (10 atoms): from 6 s (20 bands, 96 irreducible k-points) to 16 s (21 bands, 1,169 irreducible k-points) on 4 vCPUs (AMD EPYC), summing to 35 s.", "Together these used 89 vCPU-minutes."]}}